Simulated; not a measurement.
{"formula": "CsAg2CrCl8", "space_group": "P-1", "property": "magnetic ground state among collinear orders", "method": {"name": "r²SCAN+U+rVV10 (U = 1 eV on Cr)", "program": "dft", "known_error": "On oxides and halides with a U in our tests, it told rightly whether a magnet has a net moment or is an antiferromagnet in 158 of 184, missed measured ordered moments by 0.3 μB on average, and gave an order to 10 of 11 that really have none. Its competing phases and elements may have used any of our builds. Put on one zero, their energies agreed within 0.13 meV per atom in nine of ten, but about one magnetic run in fifty ended in another state."}, "notes": ["The moments are spins alone, and a site's is that within a sphere whose radius is about 0.4 of its atom's shortest bond.", "A label such as Cl2 counts that element's sites, in the structure's order."], "caution": "Some of these results are doubtful; see the notes after them.", "structure": {"cell": {"a": 6.281, "b": 6.529, "c": 8.117, "alpha": 75.84, "beta": 83.5, "gamma": 90.8}, "sites": [["Cs", "1a", 0, 0, 0], ["Ag", "2i", 0.4203, 0.496, 0.2179], ["Cr", "1g", 0, 0.5, 0.5], ["Cl", "2i", 0.1111, 0.5207, 0.7632], ["Cl", "2i", 0.25, 0.2386, 0.4766], ["Cl", "2i", 0.2678, 0.7612, 0.3583], ["Cl", "2i", 0.4912, 0.2297, 0.0541]], "relaxed_in": "r²SCAN+U+rVV10 (U = 1 eV on Cr)", "starting_structure": "a calculated one from the Alexandria database"}, "values": {"magnetic_order": "antiferromagnetic", "kind_of_order_is_decided_in_this_method": true, "net_moment_μB_per_formula_unit": 0.0, "site_moments_μB": {"Ag": [0.37, -0.37], "Cr": [2.75, -2.75], "Cl2": [0.14, -0.14], "Cl3": [0.14, -0.14], "Cl4": [0.22, -0.22]}, "list_of_orders": [{"order": "the ground state's order (spins opposed in all of the Ag–Cr pairs at 3.29 Å, none at 4.52 Å and 2/3 of the Ag–Ag pairs at 6.59 Å)", "energy_meV_per_magnetic_atom": -10.4}, {"order": "spins opposed in all of the Ag–Cr pairs at 3.29 Å, all at 4.52 Å and 2/3 of the Ag–Ag pairs at 6.59 Å", "energy_meV_per_magnetic_atom": -10.0}, {"order": "spins opposed in none of the Ag–Cr pairs at 3.29 Å, none at 4.52 Å and 2/3 of the Ag–Ag pairs at 6.59 Å", "energy_meV_per_magnetic_atom": -6.9}, {"order": "Ag opposed to Cr (spins opposed in all of the Ag–Cr pairs at 3.29 Å, all at 4.52 Å and none of the Ag–Ag pairs at 6.59 Å)", "energy_meV_per_magnetic_atom": -3.1}, {"order": "parallel spins", "energy_meV_per_magnetic_atom": 0}]}, "ground_state": {"method": "r²SCAN+U+rVV10", "program": "dft", "energy_above_hull_meV_per_atom": 58}, "notes_on_the_results": {"notes": ["By their coarse meshes of k-points, the list's energies can be several meV off.", "Spins are opposed in all of the Ag–Cr pairs at 3.30 Å and in none of the Ag–Ag pairs at 3.55 Å. The spins form (−1 1 1) layers 1.2 to 1.7 Å apart, three up and three down.", "This is the lowest state found from 21 collinear starts. The list's distances and energies, per Ag or Cr atom, are from rougher runs with fewer k-points, on the structure relaxed from parallel spins. With the two compared states relaxed and with the full k-points, this state lies 11.4 meV per Ag or Cr atom below parallel spins. The list leaves out further states, from −6.8 up.", "The electrons with a U may settle in several states, and this is the lowest that a search found in this cell.", "The crystal has moments on Ag, which has no U, and in our tests on such compounds the gap in r²SCAN+U+rVV10 was typically a third of HSE06's."]}}